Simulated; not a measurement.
{"material": "amorphous Y₂O₃", "defect": "Lu in place of Y", "method": "These results are calculated by density functional theory, in the hybrid HSE06 unless a key names another functional. The film is modelled by 6 periodic cells, with no surface, which were chosen from 12 for a low energy and a wide gap. First the learned potential PET-MAD-S 1.6 quenched them from the melt at about 600 K/ps, with springs to keep hot anions from pairing. r²SCAN then aged each by keeping whichever of over 100 local disturbances lowered it, and r²SCAN+rVV10 relaxed it to zero stress. Plain r²SCAN then relaxed its atoms once more. Each site is a random Y atom of a cell. The film only relaxes about the defect, and isn't melted or annealed with it, so an impurity that was there during growth may be bonded otherwise. Our plane-wave PAW DFT code relaxed each charge at fixed volume and spin, first in r²SCAN (500 eV) from distorted starts and from the neighbouring charges' structures, and then in HSE06 (450 eV) from the best of those, at the k-point (¼, ¼, ¼), with Γ too for the band edges. Spin–orbit coupling and zero-point motion are left out. Charged cells have Kumagai and Oba's correction, and vertical levels that of Gake et al., both in our own code, with the film's dielectric constants from perturbation theory in r²SCAN, at Γ in one to three of its cells.", "known_error": "In our tests, mostly on vacancies, H and main-group guests in oxides and nitrides, a site's thermodynamic level in HSE06 moved by 0.05 eV in VASP at the same structures (root mean square), by 0.2 in a cell four times as large, and by 0.2 with 60% more starts, which moved a mean of six sites by 0.1. Most hardly moved, and a few by 1 eV or more. Those starts moved HSE06's vertical levels by 0.4 eV, and formation energies in both HSE06 and r²SCAN by 0.2, apart from two sites in Si₃N₄. Where we compared them, HSE06's gaps of such cells lay from about 1.5 eV under measured ones (SiO₂ and AlN) to about 1 over (Nb₂O₅), so whether a level near an edge is in a real film's gap isn't settled.", "check_against_measurements": "In HSE06, eleven vertical levels in amorphous oxides were 0.9 eV from measured absorption, photoemission and detrapping energies (root mean square), which misses our bar of 0.6, though an absorption also has the attraction that these leave out. The error in a change was 1.2 eV, against 2.1 for predicting none. HSE06's thermodynamic levels in two silicate glasses failed against redox potentials in melts: under 80% of pairs were in order, and changes were worse than predicting none. A melt compensates each charge and these cells don't, and the errors follow the defect's charge, by about 1 eV for each unit.", "definitions": "A level is the Fermi level at which two relaxed charges are equal in energy, whatever barrier lies between them. A vertical level keeps the atoms of its first charge, and has no attraction between electron and hole. Each method's edges are its own highest filled and lowest empty levels of the same cell with nothing added. They can be tail states, and they and the film's own traps can lie on the miscoordinated atoms that a fast quench leaves. U is the level at which a charge gains an electron less that at which it loses one. It is given only at sites where every carrier is on or beside the defect, and the spin on the Lu changes in both steps with no bond between anions made or broken, so its mean needn't be the difference of the mean levels. A carrier counts as spread if under about half of it lies in a sphere of 15 atoms' volume. So small a cell can't hold a shallow, hydrogen-like state. A state with no unpaired electron is spin-restricted. Each method has its own state of each charge, which is the lowest that it found, except that one with a spread carrier has to be 0.7 eV lower to count, and one with a carrier trapped elsewhere 0.5 eV. Charges that weren't tried can be lower, as the film itself can trap further carriers. A bond is any contact within 0.45 Å of the covalent radii's sum that no third atom bridges at over 80°. Formation energies have the Fermi level at the method's own valence edge, and exchange atoms with hcp Lu and hcp Y. They leave out what the glass itself gained, where undoing the defect shows a gain. If the Lu held all the change, its formal valence would be the charge plus 3. An atom's spin or share is that in its Voronoi cell.", "charges_tried": ["+1", "0", "−1"], "site": "2 of 6", "place_angstrom": [11.67, 0.2, 2.39], "bonds_of_the_Y_that_was_there_in_r2scan": "O at 2.11, O at 2.22, O at 2.26, O at 2.33, O at 2.50, O at 2.94 Å", "the_host_cells_atoms_by_number_of_bonds_in_r2scan": {"O": {"3": 4, "4": 47, "5": 11, "6": 1}, "Y": {"5": 3, "6": 27, "7": 12}}, "structure_before_relaxing_made_from_the_r2scan_host": {"lattice_angstrom": [[11.455, 0.092, 0.089], [0.092, 11.572, -0.126], [0.09, -0.124, 11.455]], "positions_angstrom": {"O1": [4.15, 7.59, 1.45], "O2": [3.32, 0.15, 6.39], "O3": [8.5, 4.75, 6.51], "O4": [3.83, 10.41, 1.2], "O5": [8.92, -0.12, 9.25], "O6": [6.04, 8.79, 7.03], "O7": [9.26, 0.54, 0.74], "O8": [3.21, 8.21, 4.24], "O9": [7.37, 13.41, 3.68], "O10": [1.26, 9.61, 11.35], "O11": [6.5, 11.57, 6.21], "O12": [5.16, 11.05, 3.72], "O13": [8.3, 5.73, 9.24], "O14": [3.01, 2.7, 5.67], "O15": [9.29, 10.28, 6.3], "O16": [1.17, 6.9, 1.52], "O17": [6.45, 7.54, 3.89], "O18": [9.6, 9.3, 11.13], "O19": [0.4, 8.62, 5.49], "O20": [8.01, 2.88, 9.54], "O21": [9.29, 7.41, 6.0], "O22": [3.98, 9.68, 9.86], "O23": [5.86, 2.96, 6.08], "O24": [5.26, 3.22, 8.71], "O25": [3.63, 4.9, 2.21], "O26": [6.92, 2.19, 1.05], "O27": [11.32, 3.53, 6.54], "O28": [2.97, 9.13, 7.36], "O29": [8.6, 8.38, 8.49], "O30": [8.04, 9.95, 3.77], "O31": [5.69, 5.8, 7.68], "O32": [11.65, 6.33, 7.05], "O33": [6.07, 7.44, 9.97], "O34": [3.59, 5.32, 4.93], "O35": [9.76, 6.69, 3.42], "O36": [2.46, 3.6, 8.33], "O37": [0.7, 0.8, 0.2], "O38": [7.3, 8.3, 1.05], "O39": [4.67, 4.47, 11.12], "O40": [4.44, 2.32, 3.11], "O41": [-0.59, 4.27, 9.55], "O42": [10.25, 3.59, 0.99], "O43": [6.17, 0.18, 9.04], "O44": [7.22, 5.12, 11.94], "O45": [0.8, 5.19, 4.1], "O46": [1.7, 10.59, 3.31], "O47": [2.89, 6.92, 9.91], "O48": [2.9, 0.8, 9.14], "O49": [0.15, 7.43, 9.55], "O50": [6.61, 10.89, 0.46], "O51": [6.46, 4.93, 3.2], "O52": [9.55, 3.8, 3.85], "O53": [9.9, 0.8, 3.59], "O54": [0.5, 0.48, 5.97], "O55": [8.9, 1.73, 6.65], "O56": [0.16, 10.06, 8.44], "O57": [1.88, 4.11, 11.0], "O58": [9.65, 6.49, 0.62], "O59": [10.59, 9.57, 2.28], "O60": [4.03, 1.57, 0.29], "O61": [0.95, 2.18, 3.07], "O62": [2.92, 6.2, 7.37], "O63": [-0.2, 1.56, 8.88], "Y64": [9.75, 3.48, 7.99], "Y65": [6.03, 9.42, 4.78], "Y66": [4.6, 6.49, 3.45], "Y67": [7.4, 3.78, 4.8], "Y68": [0.33, 2.67, 10.79], "Y69": [7.76, 6.56, 2.3], "Y70": [6.23, 4.97, 9.73], "Y71": [1.9, -1.37, 5.56], "Y72": [1.86, 8.81, 9.34], "Y73": [5.47, 3.79, 1.54], "Y74": [1.27, 5.49, 8.82], "Y75": [7.63, 10.21, 7.83], "Y76": [5.14, 0.53, 1.92], "Y77": [10.67, 8.26, 7.6], "Y78": [8.28, 7.58, 10.51], "Y79": [7.5, 0.82, 10.76], "Y80": [4.35, 10.89, 8.0], "Y81": [6.79, 1.95, 7.79], "Y82": [10.51, 11.75, 7.42], "Y83": [4.1, 4.32, 6.89], "Y84": [-0.35, 5.28, 2.22], "Y85": [9.95, 8.81, 4.38], "Y86": [8.99, 4.65, -0.48], "Y87": [1.83, 1.78, 7.3], "Y88": [1.93, 6.74, 5.53], "Y89": [11.24, 8.05, 11.92], "Y90": [11.06, 2.31, 4.8], "Y91": [4.47, 7.55, 8.27], "Y92": [2.95, 5.94, 0.39], "Y93": [2.51, 8.91, 2.22], "Y94": [10.78, 11.05, 10.46], "Y95": [3.64, 2.83, 10.08], "Y96": [8.29, 11.86, 4.87], "Y97": [7.64, 6.74, 7.28], "Y98": [2.63, 3.6, 3.69], "Y99": [5.28, 8.99, 0.15], "Y100": [8.83, 2.24, 2.2], "Y101": [10.34, 5.51, 5.44], "Y102": [4.73, 1.3, 5.06], "Y103": [2.81, -0.21, 11.18], "Y104": [8.48, 10.14, 1.53], "Lu105": [11.67, 0.2, 2.39]}}, "gap_in_hse06_ev": 5.22, "gap_in_r2scan_ev": 4.22, "levels": [{"charges": "+1/0", "above_valence_edge_in_hse06_ev": 0.44, "below_conduction_edge_in_hse06_ev": 4.78, "above_valence_edge_in_r2scan_ev": -0.19, "notes_on_hse06": ["Here the spin changes on the atoms beside the Lu, and hardly on the Lu itself."]}, {"charges": "0/−1", "above_valence_edge_in_hse06_ev": 4.78, "below_conduction_edge_in_hse06_ev": 0.44, "above_valence_edge_in_r2scan_ev": 4.0, "notes_on_hse06": ["Here a carrier lies mainly on the film's atoms beyond the defect's first neighbours at charge −1, in a trap that the film has anyway or that the defect made."]}], "vertical_levels": [{"from_charge": "+1", "to_charge": "0", "above_valence_edge_in_hse06_ev": 2.58, "below_conduction_edge_in_hse06_ev": 2.64}], "gained_by_the_glass_itself_in_hse06_ev": 0.01, "gained_by_the_glass_itself_in_r2scan_ev": 0.02, "states_in_hse06": [{"charge": "+1", "unpaired_electrons": 1, "carriers": "on or beside the defect", "lowest_of_the_charges_tried_at_fermi_levels": "below 0.44 eV", "formation_energy_in_r2scan_ev": 0.28, "correction_included_in_hse06_ev": 0.15, "bonds_of_the_added_Lu": "O at 2.08, O at 2.14, O at 2.15, O at 2.19, O at 2.44 Å", "atoms_with_most_spin": [{"atom": "O59", "spin": 0.64, "from_the_added_atom_angstrom": 2.4, "bonds": "Lu at 2.44, Y at 2.44, Y at 2.52, Y at 2.92 Å"}, {"atom": "O46", "spin": 0.36, "from_the_added_atom_angstrom": 2.1, "bonds": "Lu at 2.08, Y at 2.20, Y at 2.23 Å"}], "other_minima": [{"uncorrected_energy_over_this_in_hse06_ev": -0.34, "unpaired_electrons": 1, "carriers": "some trapped elsewhere in the film"}, {"uncorrected_energy_over_this_in_hse06_ev": -0.25, "unpaired_electrons": 1, "carriers": "some trapped elsewhere in the film"}], "unpaired_electrons_tried_in_either_method": [1], "starts": {"HSE06": 5, "r²SCAN": 13}, "largest_force_ev_per_angstrom": 0.03, "relaxed_positions_of_atoms_that_moved_over_0.15_angstrom": {"O1": [3.94, 7.61, 1.41], "O4": [3.59, 10.38, 1.17], "O6": [5.93, 8.99, 7.08], "O8": [2.97, 8.19, 4.16], "O10": [1.17, 9.48, 11.25], "O13": [8.15, 5.66, 9.31], "O16": [1.06, 6.75, 1.42], "O17": [6.32, 7.65, 3.86], "O18": [9.59, 9.17, 11.43], "O20": [8.15, 2.72, 9.44], "O26": [7.32, 2.72, 0.76], "O38": [7.11, 8.39, 1.05], "O44": [7.1, 5.42, 11.88], "O50": [6.48, 11.06, 0.56], "O59": [11.25, 9.62, 2.57], "Y66": [4.48, 6.61, 3.42], "Y70": [6.03, 5.16, 9.79], "Y76": [4.82, 0.42, 1.94], "Y78": [8.14, 7.49, 10.63], "Y86": [8.76, 4.46, -0.4], "Y89": [11.24, 7.77, 11.67], "Y93": [2.21, 8.86, 2.15], "Y94": [10.73, 10.88, 10.62], "Y97": [7.7, 6.63, 7.37], "Y99": [5.09, 8.97, 0.14], "Y103": [2.68, -0.23, 11.07], "Y104": [8.23, 10.21, 1.53], "Lu105": [11.75, 0.39, 2.44]}}, {"charge": "0", "unpaired_electrons": 0, "lowest_of_the_charges_tried_at_fermi_levels": "above 0.44 eV and below 4.78 eV", "formation_energy_in_r2scan_ev": 0.1, "bonds_of_the_added_Lu": "O at 2.06, O at 2.14, O at 2.15, O at 2.25, O at 2.71, O at 2.71 Å", "other_minima": [{"uncorrected_energy_over_this_in_hse06_ev": 0.09, "unpaired_electrons": 0}], "unpaired_electrons_tried_in_either_method": [0], "starts": {"HSE06": 4, "r²SCAN": 13}, "largest_force_ev_per_angstrom": 0.018, "relaxed_positions_of_atoms_that_moved_over_0.15_angstrom": {"O6": [5.87, 9.0, 7.08], "O10": [1.18, 9.56, 11.49], "O25": [3.77, 5.0, 2.24], "O34": [3.7, 5.46, 4.98], "O45": [0.89, 5.47, 4.25], "O46": [1.57, 10.64, 3.23], "O53": [10.08, 0.82, 3.51], "O58": [9.5, 6.51, 0.54], "O59": [10.48, 9.46, 2.27], "O61": [0.91, 3.06, 2.93], "Y84": [-0.2, 5.03, 2.38], "Y88": [1.98, 6.85, 5.62], "Y89": [11.18, 7.9, 11.93], "Y90": [11.27, 2.33, 4.65], "Y98": [2.79, 3.8, 3.74], "Y104": [8.34, 10.07, 1.52], "Lu105": [11.4, -0.23, 2.2]}}, {"charge": "−1", "unpaired_electrons": 1, "carriers": "some trapped elsewhere in the film", "lowest_of_the_charges_tried_at_fermi_levels": "above 4.78 eV", "formation_energy_in_r2scan_ev": 4.1, "correction_included_in_hse06_ev": 0.02, "bonds_of_the_added_Lu": "O at 2.06, O at 2.14, O at 2.14, O at 2.25, O at 2.68, O at 2.70 Å", "atoms_with_most_spin": [{"atom": "Y75", "spin": 0.21, "from_the_added_atom_angstrom": 7.0, "bonds": "O at 2.19, O at 2.27, O at 2.27, O at 2.35, O at 2.37, O at 2.46 Å"}, {"atom": "Y78", "spin": 0.19, "from_the_added_atom_angstrom": 5.8, "bonds": "O at 2.19, O at 2.24, O at 2.25, O at 2.27, O at 2.34, O at 2.50 Å"}, {"atom": "Y99", "spin": 0.12, "from_the_added_atom_angstrom": 6.0, "bonds": "O at 2.26, O at 2.29, O at 2.29, O at 2.32, O at 2.34, O at 2.35 Å"}], "other_minima": [{"uncorrected_energy_over_this_in_hse06_ev": 0.09, "unpaired_electrons": 1}, {"uncorrected_energy_over_this_in_hse06_ev": 0.16, "unpaired_electrons": 1}], "unpaired_electrons_tried_in_either_method": [1], "starts": {"HSE06": 4, "r²SCAN": 13}, "largest_force_ev_per_angstrom": 0.018, "relaxed_positions_of_atoms_that_moved_over_0.15_angstrom": {"O6": [5.82, 9.03, 7.09], "O7": [9.17, 0.41, 0.78], "O10": [1.16, 9.57, 11.49], "O25": [3.76, 5.01, 2.24], "O33": [5.86, 7.27, 10.06], "O34": [3.7, 5.47, 4.98], "O37": [0.54, 0.75, 0.22], "O43": [6.09, 0.29, 8.98], "O45": [0.91, 5.48, 4.22], "O46": [1.56, 10.64, 3.21], "O50": [6.51, 10.94, 0.62], "O53": [10.06, 0.8, 3.49], "O58": [9.49, 6.52, 0.55], "O59": [10.47, 9.44, 2.28], "O61": [0.9, 3.06, 2.93], "Y64": [9.85, 3.35, 7.96], "Y66": [4.65, 6.64, 3.44], "Y78": [8.12, 7.69, 10.44], "Y84": [-0.2, 5.03, 2.35], "Y88": [1.99, 6.87, 5.61], "Y89": [11.16, 7.89, 11.9], "Y90": [11.25, 2.31, 4.63], "Y97": [7.72, 6.6, 7.27], "Y98": [2.78, 3.82, 3.75], "Y104": [8.33, 10.06, 1.53], "Lu105": [11.38, -0.26, 2.18]}}]}